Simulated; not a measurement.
{"formula": "FePtCl6·6H2O", "space_group": "P-1", "property": "magnetic ground state among collinear orders", "method": {"name": "r²SCAN+U+rVV10 (U = 2.5 eV on Fe)", "program": "dft", "known_error": "On oxides and halides with a U in our tests, it told rightly whether a magnet has a net moment or is an antiferromagnet in 158 of 184, missed measured ordered moments by 0.3 μB on average, and gave an order to 10 of 11 that really have none. Its competing phases and elements may have used any of our builds. Put on one zero, their energies agreed within 0.13 meV per atom in nine of ten, but about one magnetic run in fifty ended in another state."}, "notes": ["The moments are spins alone, and a site's is that within a sphere whose radius is about 0.4 of its atom's shortest bond.", "The values with spin–orbit coupling rest on a further run, with no atom moved and the spins started along c. All the others leave it out.", "The crystal's structure is within 0.1 Å of space group R-3.", "In our tests on oxides, the gap in r²SCAN with a U missed measured ones by 0.5 eV on average, and was about as often too wide as too narrow.", "With a U, an order of the d orbitals can distort a crystal far more than it really does."], "caution": "Some of these results are doubtful; see the notes after them.", "structure": {"cell": {"a": 6.886, "b": 6.915, "c": 6.921, "alpha": 95.68, "beta": 95.24, "gamma": 95.72}, "sites": [["Fe", "1a", 0, 0, 0], ["Pt", "1h", 0.5, 0.5, 0.5], ["O", "2i", 0.0522, 0.8881, 0.7181], ["O", "2i", 0.1067, 0.2893, 0.9507], ["O", "2i", 0.2894, 0.9477, 0.1085], ["H", "2i", 0.0561, 0.1612, 0.3805], ["H", "2i", 0.1541, 0.8011, 0.7052], ["H", "2i", 0.1583, 0.3861, 0.0598], ["H", "2i", 0.1961, 0.3005, 0.8503], ["H", "2i", 0.3007, 0.8546, 0.2044], ["H", "2i", 0.3882, 0.0579, 0.1515], ["Cl", "2i", 0.2076, 0.5793, 0.3465], ["Cl", "2i", 0.3409, 0.2076, 0.5754], ["Cl", "2i", 0.4229, 0.6539, 0.7937]], "relaxed_in": "r²SCAN+U+rVV10 (U = 2.5 eV on Fe)", "starting_structure": "a calculated one from the Materials Project"}, "values": {"magnetic_order": "ferromagnetic", "kind_of_order_is_decided_in_this_method": false, "net_moment_μB_per_formula_unit": 4.0, "magnetisation_T": 0.14, "site_moments_μB": {"Fe": 3.51}, "with_spin_orbit": {"sizes_of_spin_moments_μB": {"Fe": 3.51}, "net_spin_moment_μB_per_formula_unit": 4.0}, "without_it_on_the_same_k_points": {"sizes_of_spin_moments_μB": {"Fe": 3.51}, "net_spin_moment_μB_per_formula_unit": 4.0}}, "ground_state": {"method": "r²SCAN+U+rVV10", "program": "dft", "energy_above_hull_meV_per_atom": 0}, "notes_on_the_results": {"notes": ["The lowest orders that were compared lie within 1 meV per magnetic atom of each other, so in this method the crystal would order only below about 10 K, if at all, unless other pairs of spins couple more strongly.", "The crystal's relaxation began in space group R-3 with 26 atoms in the primitive cell, and didn't keep that symmetry.", "The magnetic order is undecided, since the lowest states are too close to rank with confidence. One of them has opposed spins and no net moment, and the values are for another.", "This is the lowest state found from nine collinear starts. With the full k-points, and relaxed only where that promised a gain, the best other state, in which the share of Fe–Fe pairs that are opposed is all at 6.89 Å and half at 6.92 Å, lies within 0.1 meV per Fe of it.", "The electrons with a U may settle in several states, and this is the lowest that a search found in this cell. The orbitals with a U have less symmetry than the starting structure, and the atoms were free to follow."]}}